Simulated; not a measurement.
{"formula": "Na3Cu(CO3)(PO4)", "space_group": "P2_1/m", "property": "band gap", "method": {"name": "HSE06, without phonons or spin–orbit coupling", "program": "dft", "known_error": "In our tests on nine magnetic oxides of copper, HSE06's gap was always wider than the measured one, by 1.4 eV on average."}, "notes": ["Whether the gap is direct is judged in the zone of the magnetic cell, which is twice as large as the crystal's primitive cell and folds its bands.", "Excitations within a partly filled d shell can absorb light far below this gap.", "The remaining notes are on the crystal's structure and ground state.", "r²SCAN can choose the wrong magnetic order, or give one to a crystal that really has none."], "caution": "The crystal's structure or ground state is in some doubt; see the notes after the results.", "structure": {"cell": {"a": 5.132, "b": 6.434, "c": 9.009, "beta": 91.37}, "sites": [["Na", "2e", 0.223, 0.25, 0.0902], ["Na", "4f", 0.2425, 0.4991, 0.7386], ["Cu", "2e", 0.7699, 0.25, 0.6437], ["C", "2e", 0.7161, 0.25, 0.941], ["P", "2e", 0.3185, 0.25, 0.4199], ["O", "2e", 0.185, 0.25, 0.5682], ["O", "2e", 0.484, 0.25, 0.8879], ["O", "2e", 0.6206, 0.25, 0.4441], ["O", "2e", 0.7637, 0.25, 0.0817], ["O", "2e", 0.9132, 0.25, 0.8523], ["O", "4f", 0.245, 0.0597, 0.3215]], "relaxed_in": "r²SCAN", "starting_structure": "a calculated one from the Materials Project"}, "values": {"band_gap_eV": 4.08, "gap_type": "indirect", "least_direct_gap_eV": 4.12, "sizes_of_the_largest_moments_within_atomic_spheres_μB": {"Cu": 0.77}}, "ground_state": {"method": "r²SCAN", "program": "dft", "energy_above_hull_meV_per_atom": 0, "band_gap_eV": 1.42, "magnetic_order": "antiferromagnetic"}, "notes_on_the_results": {"notes": ["The remaining notes are on the crystal's structure and ground state.", "Learned potentials relaxed some other structures of this formula and put them higher, and DFT didn't calculate them, so one may still be lower."]}, "run_times": {"this_property": ["HSE06 single point with band energies (52 atoms, 12 k-points, bands at 5 k-points, spin-polarised): 2.0 min on 32 vCPUs (Intel Xeon)."]}}